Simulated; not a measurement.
{"formula": "HgMn3I8", "space_group": "R-3m", "property": "electric field gradients and quadrupole couplings", "method": {"name": "r²SCAN+U+rVV10 (U = 1.7 eV on Mn)", "program": "dft", "known_error": "These runs use the DFT code's usual PAW data, as the ground state did."}, "notes": ["The gradients are for atoms at rest. Vzz is the tensor's principal value of largest size. A coupling is the size of eQVzz/h, for the isotope's tabulated quadrupole moment Q (Stone, IAEA, INDC(NDS)-0833, 2021). A site's number counts its element's sites in the structure's order.", "Spin–orbit coupling is left out, which can move the gradients at and beside Hg and I. In our tests it moved some heavy elements' by next to nothing, and Bi's in Bi₂Se₃ by over half.", "We haven't compared a gradient at Hg with measurement, so the known error doesn't cover it.", "The gradients are those of the magnetic state, whose order, uneven filling of the orbitals or slight distortion can give a site a gradient or an asymmetry that the structure's symmetry forbids. Where it makes a site's atoms differ, the largest is given. An NQR line leaves out the hyperfine field of that order, which would split it.", "The remaining notes are on the crystal's structure and ground state.", "In our tests on five chlorides and bromides, the gap in r²SCAN with a U was up to 1.5 eV too narrow.", "With spin–orbit coupling a gap in r²SCAN+U+rVV10 is usually too narrow, so it needn't be nearer the real one than the gap without.", "r²SCAN+U+rVV10 can choose the wrong magnetic order, or give one to a crystal that really has none."], "caution": "The crystal's structure or ground state is in some doubt; see the notes after the results.", "structure": {"cell": {"a": 8.364, "c": 20.62}, "sites": [["Hg", "3a", 0, 0, 0], ["Mn", "9e", 0.5, 0, 0], ["I", "6c", 0, 0, 0.2526], ["I", "18h", 0.162, 0.838, 0.5846]], "relaxed_in": "r²SCAN+U+rVV10 (U = 1.7 eV on Mn)", "starting_structure": "a calculated one from the Alexandria database"}, "values": {"sites": {"Hg": {"Vzz_1e21_V_per_m2": 0.29, "asymmetry": 0.0, "Vzz_axis": "along c", "isotope": "201Hg", "quadrupole_coupling_size_MHz": 2.71, "highest_NQR_line_MHz": 1.35}, "Mn": {"Vzz_1e21_V_per_m2": -0.32, "asymmetry": 0.13, "isotope": "55Mn", "quadrupole_coupling_size_MHz": 2.56, "highest_NQR_line_MHz": 0.767}, "I1": {"Vzz_1e21_V_per_m2": -5.8, "asymmetry": 0.0, "isotope": "127I", "quadrupole_coupling_size_MHz": 96.5, "highest_NQR_line_MHz": 29.0}, "I2": {"Vzz_1e21_V_per_m2": 8.74, "asymmetry": 0.76, "isotope": "127I", "quadrupole_coupling_size_MHz": 145, "highest_NQR_line_MHz": 40.0}}}, "ground_state": {"method": "r²SCAN+U+rVV10", "program": "dft", "energy_above_hull_meV_per_atom": 15, "magnetic_order": "antiferromagnetic"}, "notes_on_the_results": {"notes": ["The remaining notes are on the crystal's structure and ground state.", "The ground state's band edges weren't searched for again with spin–orbit coupling, so its gap with that may be too wide."]}, "run_times": {"this_property": ["r²SCAN+U+rVV10 single point with electric field gradients (24 atoms, 49 k-points, spin-polarised): 32 s on 16 vCPUs (Intel Xeon)."]}}